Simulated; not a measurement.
{"formula": "Sc5Si3", "space_group": "P6_3/mcm", "property": "relaxed structure and ground state", "method": {"name": "BLYP", "program": "dft", "in_general": "The crystal is relaxed with density functional theory in a plane-wave PAW code, using BLYP, a GGA functional, with spin. DFT starts from a learned potential's guess (PET-MAD or PET-OMat) where that lies near the starting structure, and from the starting structure too where the guess goes far. A few collinear magnetic orders are tried wherever a moment survives, and the relaxation keeps the starting symmetry unless such an order lowers it. All this is at 0 K, for perfectly ordered crystals, without zero-point energy, spin–orbit coupling, a Hubbard U or long-range dispersion forces."}, "values": {"volume_Å3_per_atom": 20.34, "density_g_per_cm3": 3.15, "formation_energy_eV_per_atom": -0.685, "band_gap_eV": 0.0, "magnetic_order": "none"}, "structure": {"cell": {"a": 7.955, "c": 5.939}, "sites": [["Sc", "4d", "1/3", "2/3", 0], ["Sc", "6g", 0.2416, 0, 0.25], ["Si", "6g", 0.6071, 0, 0.25]], "relaxed_in": "BLYP", "starting_structure": "a calculated one from the Materials Project", "before_relaxation": {"space_group": "P6_3/mcm", "cell": {"a": 7.895, "c": 5.845}, "sites": [["Sc", "4d", "1/3", "2/3", 0], ["Sc", "6g", 0.2415, 0, 0.25], ["Si", "6g", 0.6053, 0, 0.25]]}}, "notes_on_the_results": {"notes": ["Relaxed Sc₅Si₃: space group P6_3/mcm, 16 atoms in the primitive cell, 20.34 Å³ per atom, 3.15 g/cm³", "Neighbours: Sc1 has 6 Si at 2.86 Å and 8 Sc (2 at 2.97 and 6 at 3.42 Å). Sc2 has 5 Si (2 at 2.73, 1 at 2.91 and 2 at 3.20 Å) and 10 Sc (2 at 3.33, 4 at 3.42 and 4 at 3.54 Å). Si has 9 Sc at 2.73 to 3.20 Å. The shortest Si–Si distance is 3.42 Å.", "Formation energy: −0.685 eV per atom, from hcp Sc (space group P6_3/mmc) and Si (space group Fd-3m).", "Magnetism: no moments. No lower state came from starting with parallel or opposed spins.", "Band gap (BLYP): none, so it is a metal. The density of states at the Fermi level, averaged over about 0.1 eV, is 0.68 per eV per atom."]}, "run_times": {"this_calculation": ["BLYP single point, 10 runs (16 atoms): from 8 s (36 k-points, spin-polarised) to 22 s (150 k-points, spin-polarised, light settings) on 4 vCPUs, summing to 2.2 min.", "BLYP single point, 3 runs (spin-polarised, light settings): from 23 s (32 atoms, 108 k-points) to 36 s (16 atoms, 150 k-points) on 16 vCPUs, summing to 82 s.", "BLYP relaxation (16 atoms, 175 k-points, 6 steps): 10 s on 16 vCPUs (Intel Xeon).", "BLYP single point with band energies (16 atoms, 175 k-points, bands at 92 k-points): 8 s on 16 vCPUs (AMD EPYC).", "Together these used 35 vCPU-minutes."]}}